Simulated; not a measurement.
{"material": "amorphous SiO₂/largely crystalline HfO₂ with an oxide layer of 50% Ce and 50% Nb", "family": "dipole layers between amorphous silica and largely crystalline hafnia", "design": {"dopant": "Nb", "codopant": "Ce", "share": 50}, "added_cations_1e14_per_cm2": {"Ce": 3.63, "Nb": 3.63}, "method": "Learned potentials made this structure. NEP89 quenched the two films, and PET-MAD relaxed them, and then, with every mass set to 25 u, melted the middle of the stack at 5000 K, held it at 3200 K for 4.5 ps, cooled it to 1400 K in 9 ps and then to 100 K, and relaxed it. r²SCAN at 500 eV (PAW, Γ point, dipole correction) then relaxed it for up to 12 steps, towards 0.12 eV/Å. Atoms tagged 0 stayed where the potentials put them, and those tagged 2 moved as one body. The undoped stacks' and crystalline oxides' values were calculated beforehand in the DFT code, with the same PAW files. A threshold shift is the vacuum step of a blank, which is the same stack with a layer of HfO₂, less this stack's.", "check_against_measurements": "This method missed its check: for six elements, differences between mean shifts were 0.32 V off, where 0.25 was allowed and predicting no change gives 0.44. That supports a large change's direction, and not its size. The other quantities are unchecked. No measured shift was compared for Ce. No measured shift was compared for Nb.", "limits": "There is no silicon channel, gate metal or fixed charge, and the layer was put at the interface by hand. The potentials have no explicit long-range electrostatics. PET-MAD's energies favour large dipoles more than r²SCAN's do, so it probably exaggerates differences between layers. The slab's free faces can set its gap. The melt's height is fixed by an assumed volume for each oxide, which the added thickness mostly repeats.", "note": "This is one small glass. Its step scatters from glass to glass by 0.6 to 1.2 V, depending on the layer, so only the mean of many is a prediction. A state's shares are as the DFT code divides it among the atoms, and another division would give other shares.", "zero_of_the_shifts": "The blank only adds HfO₂ to HfO₂, which should shift nothing, yet its vacuum step lies 0.26 ± 0.05 V from that of the stack with no layer, for an unknown cause. So the zero of these shifts is unsure by about that much, and those from the blank were mostly more negative than the measured ones.", "threshold_shift_of_all_cells_V": {"mean": -0.477, "standard_error": 0.052, "cells": 123, "mean_from_the_stack_with_no_layer": -0.204}, "r2SCAN": {"vacuum_step_hafnia_less_silica_eV": -1.355, "slab_gap_eV": 1.676, "highest_filled_state_shares": {"Si": 0.0, "O": 0.87, "Hf": 0.03, "Ce": 0.1, "Nb": 0.0}, "lowest_empty_state_shares": {"Si": 0.0, "O": 0.03, "Hf": 0.0, "Ce": 0.97, "Nb": 0.0}, "threshold_shift_V": -0.125, "largest_force_left_eV_per_angstrom": 0.789, "dopants": {"Ce": {"effective_coordination_number": 3.97, "oxygen_bond_angstrom": 2.173, "share_of_its_oxygens_on_Si": 0.35, "share_of_its_oxygens_on_Hf": 0.47}, "Nb": {"effective_coordination_number": 4.9, "oxygen_bond_angstrom": 1.935, "share_of_its_oxygens_on_Si": 0.29, "share_of_its_oxygens_on_Hf": 0.47}}, "Si_O_Si_bridges": 42, "oxygens_on_one_Si": 12, "O_O_bonds": 0}, "structure_from_the_learned_potentials": {"cell_angstrom": [10.5, 10.5, 30.0], "elements": "Si O Si O O O O O O Si O O Si O O O Si O O O Si O O O Si O O O O O Si O Si Si Si Si Si Si O O O O O Si Si O O O Si O O Si O Si Si O O Si O Si O O O O Si O O O O O Si O O Hf O O O O O O O O Hf Hf O Hf O O Hf O O O O O O O O O Hf Hf Hf Hf Hf Hf Hf O Hf O O O O O Hf Hf Hf Hf O O O Hf O O O Hf O O O Hf O O O O O Hf Hf O O O O Hf O Hf O O O O O Ce O O Ce O Nb O Nb O O O O Ce O O O Nb Nb Ce O O O O", "tags": "00101001100001000111111100000101000011100011011011010110011001000110111021122122111211212121211222121211122111121121221122221122221212211212122111111111111111111111111111", "positions_angstrom": [[4.132, 8.754, 6.068], [2.688, 8.373, 5.367], [6.794, 5.412, 15.612], [7.721, 10.191, 6.43], [8.032, 8.324, 12.653], [3.812, 10.216, 6.676], [1.936, 1.716, 6.187], [4.02, 2.506, 10.422], [3.572, 8.91, 12.497], [5.612, 3.394, 6.78], [0.353, 2.418, 8.277], [10.269, 0.332, 6.783], [8.254, 7.881, 8.604], [9.328, 2.923, 10.44], [8.756, 3.938, 8.039], [3.432, 5.638, 8.487], [9.342, 2.672, 8.87], [1.877, 0.785, 10.533], [1.427, 7.129, 13.04], [6.488, 2.482, 10.781], [4.207, 8.727, 11.007], [5.335, 4.901, 10.45], [8.044, 2.268, 12.76], [1.479, 6.614, 10.322], [0.407, 1.832, 6.738], [3.043, 1.366, 8.456], [9.001, 9.326, 8.587], [4.945, 4.82, 6.357], [0.233, 7.231, 5.688], [2.439, 3.793, 14.248], [9.237, 6.753, 6.127], [3.486, 7.99, 9.794], [8.638, 3.799, 6.412], [2.546, 6.866, 9.112], [3.883, 5.871, 6.932], [1.753, 7.31, 6.214], [0.772, 7.395, 11.605], [6.546, 1.797, 12.272], [4.337, 10.278, 10.412], [9.83, 2.774, 5.911], [2.514, 5.866, 6.036], [5.71, 3.415, 8.385], [10.196, 3.603, 12.777], [1.057, 0.125, 11.747], [7.04, 8.724, 6.21], [7.212, 5.897, 12.03], [0.743, 9.051, 11.427], [8.46, 1.379, 8.392], [5.367, 3.34, 9.976], [10.2, 0.972, 11.99], [4.424, 7.41, 6.957], [8.245, 7.12, 11.628], [5.634, 8.903, 5.406], [5.615, 5.922, 11.679], [9.446, 2.401, 11.957], [9.16, 6.843, 7.75], [8.917, 5.226, 5.699], [3.371, 1.063, 9.994], [7.893, 7.433, 10.075], [3.354, 1.25, 6.888], [6.888, 8.104, 7.732], [9.8, 6.701, 11.645], [7.098, 3.296, 6.115], [4.581, 2.198, 6.376], [8.854, 0.055, 7.542], [2.032, 0.454, 13.019], [6.416, 0.224, 12.412], [1.863, 7.658, 7.834], [5.345, 7.559, 11.428], [4.687, 5.283, 12.873], [3.063, 9.903, 13.717], [8.114, 7.74, 5.464], [9.186, 1.488, 24.579], [6.834, 1.58, 19.189], [8.126, 4.981, 20.942], [6.377, 1.486, 24.629], [9.187, 4.99, 24.577], [0.099, 8.507, 20.589], [1.447, 3.237, 22.818], [3.942, 8.486, 24.58], [5.391, 5.079, 20.705], [0.137, 4.904, 20.728], [1.567, 8.413, 19.148], [10.481, 10.235, 24.206], [2.963, 6.566, 15.441], [4.324, 3.275, 20.513], [3.937, 1.493, 24.575], [6.39, 6.901, 15.145], [7.814, 1.488, 23.106], [5.393, 8.518, 20.804], [3.978, 6.736, 22.62], [7.956, 4.566, 14.838], [9.193, 8.489, 24.58], [8.17, 3.261, 19.008], [8.134, 6.855, 19.103], [3.934, 4.99, 24.581], [6.376, 4.986, 24.63], [3.972, 3.244, 22.62], [6.904, 5.001, 19.206], [5.231, 6.737, 24.206], [6.874, 8.531, 19.4], [2.566, 4.988, 23.104], [9.494, 3.209, 20.496], [9.543, 6.685, 20.5], [4.252, 6.775, 20.503], [6.697, 3.237, 22.817], [10.484, 6.737, 24.202], [2.797, 1.42, 20.975], [6.855, 9.957, 15.518], [5.622, 6.871, 18.894], [8.143, 1.468, 20.929], [9.223, 3.236, 22.623], [1.6, 4.904, 19.242], [1.251, 7.439, 14.996], [7.814, 4.988, 23.106], [4.236, 10.239, 20.495], [9.226, 10.236, 22.622], [1.127, 4.988, 24.627], [3.867, 2.476, 15.757], [9.458, 10.233, 20.47], [1.127, 1.486, 24.633], [6.383, 8.489, 24.632], [6.7, 10.236, 22.814], [5.226, 3.238, 24.204], [0.493, 6.61, 19.004], [1.68, 1.432, 17.122], [6.702, 6.738, 22.819], [5.234, 10.236, 24.204], [1.45, 10.238, 22.818], [3.977, 10.234, 22.623], [8.134, 10.187, 18.952], [9.227, 6.739, 22.62], [5.613, 10.212, 18.9], [2.569, 8.488, 23.106], [2.563, 1.488, 23.107], [0.21, 1.418, 20.708], [2.847, 4.996, 20.884], [1.453, 6.739, 22.812], [2.838, 10.322, 19.012], [10.477, 3.236, 24.206], [10.043, 8.771, 15.22], [7.819, 8.488, 23.107], [1.134, 8.486, 24.629], [2.839, 8.451, 20.885], [0.358, 10.32, 18.792], [0.101, 2.886, 15.53], [4.425, 10.403, 14.401], [5.066, 0.337, 16.577], [5.358, 1.483, 20.692], [5.674, 3.327, 19.007], [0.216, 10.111, 16.456], [2.919, 3.013, 19.087], [1.632, 1.482, 19.345], [2.124, 9.272, 14.851], [2.092, 3.027, 16.124], [5.323, 4.626, 15.421], [0.035, 5.728, 15.031], [8.093, 8.568, 21.012], [6.929, 5.305, 17.194], [6.42, 9.019, 13.855], [2.079, 4.516, 17.152], [4.576, 8.704, 16.812], [2.999, 6.714, 18.857], [4.309, 3.818, 14.079], [9.782, 4.198, 14.519], [4.4, 6.733, 16.861], [6.504, 1.547, 17.199], [0.474, 3.119, 18.98], [5.371, 2.554, 13.187], [1.287, 8.394, 17.122]]}, "structure_after_r2SCAN": {"cell_angstrom": [10.5, 10.5, 30.0], "elements": "Si O Si O O O O O O Si O O Si O O O Si O O O Si O O O Si O O O O O Si O Si Si Si Si Si Si O O O O O Si Si O O O Si O O Si O Si Si O O Si O Si O O O O Si O O O O O Si O O Hf O O O O O O O O Hf Hf O Hf O O Hf O O O O O O O O O Hf Hf Hf Hf Hf Hf Hf O Hf O O O O O Hf Hf Hf Hf O O O Hf O O O Hf O O O Hf O O O O O Hf Hf O O O O Hf O Hf O O O O O Ce O O Ce O Nb O Nb O O O O Ce O O O Nb Nb Ce O O O O", "tags": "00101001100001000111111100000101000011100011011011010110011001000110111021122122111211212121211222121211122111121121221122221122221212211212122111111111111111111111111111", "positions_angstrom": [[4.132, 8.754, 6.068], [2.688, 8.373, 5.367], [7.506, 5.335, 15.645], [7.721, 10.191, 6.43], [8.129, 8.377, 12.616], [3.812, 10.216, 6.676], [1.936, 1.716, 6.187], [4.164, 2.442, 10.416], [3.88, 9.161, 12.375], [5.612, 3.394, 6.78], [0.353, 2.418, 8.277], [10.269, 0.332, 6.783], [8.254, 7.881, 8.604], [9.404, 2.941, 10.436], [8.756, 3.938, 8.039], [3.432, 5.638, 8.487], [9.342, 2.672, 8.87], [2.196, 0.6, 10.698], [1.798, 6.929, 12.868], [6.631, 2.604, 10.8], [4.384, 8.773, 10.874], [5.373, 4.925, 10.455], [8.25, 2.14, 12.716], [1.445, 6.486, 10.233], [0.407, 1.832, 6.738], [3.043, 1.366, 8.456], [9.001, 9.326, 8.587], [4.945, 4.82, 6.357], [0.233, 7.231, 5.688], [2.864, 3.602, 14.338], [9.237, 6.753, 6.127], [3.434, 7.976, 9.871], [8.638, 3.799, 6.412], [2.546, 6.866, 9.112], [3.883, 5.871, 6.932], [1.753, 7.31, 6.214], [0.901, 7.252, 11.576], [6.686, 1.884, 12.277], [4.587, 10.224, 10.109], [9.83, 2.774, 5.911], [2.514, 5.866, 6.036], [5.71, 3.415, 8.385], [10.59, 3.222, 12.757], [1.142, -0.046, 11.727], [7.04, 8.724, 6.21], [7.331, 5.922, 12.008], [0.864, 8.889, 11.399], [8.46, 1.379, 8.392], [5.453, 3.362, 9.986], [10.258, 0.776, 11.686], [4.424, 7.41, 6.957], [8.382, 7.128, 11.657], [5.634, 8.903, 5.406], [5.753, 5.976, 11.629], [9.619, 2.248, 11.871], [9.16, 6.843, 7.75], [8.917, 5.226, 5.699], [3.55, 1.008, 9.938], [8.049, 7.423, 10.097], [3.354, 1.25, 6.888], [6.888, 8.104, 7.732], [9.914, 6.641, 11.797], [7.098, 3.296, 6.115], [4.581, 2.198, 6.376], [8.854, 0.055, 7.542], [1.837, 0.217, 13.195], [6.343, 0.333, 12.322], [1.863, 7.658, 7.834], [5.482, 7.591, 11.292], [4.916, 5.465, 12.929], [3.248, 9.986, 13.643], [8.114, 7.74, 5.464], [10.106, 1.239, 24.494], [7.69, 1.283, 19.115], [9.021, 4.695, 20.845], [7.297, 1.237, 24.544], [10.107, 4.741, 24.491], [0.974, 8.267, 20.605], [2.367, 2.988, 22.732], [4.862, 8.238, 24.495], [6.292, 4.898, 20.514], [1.002, 4.678, 20.647], [2.44, 8.154, 19.177], [11.401, 9.986, 24.12], [3.678, 6.1, 15.201], [5.174, 3.05, 20.402], [4.857, 1.244, 24.49], [7.134, 6.888, 15.374], [8.734, 1.238, 23.021], [6.299, 8.259, 20.736], [4.898, 6.487, 22.535], [8.5, 4.465, 14.639], [10.113, 8.24, 24.494], [9.029, 2.956, 18.934], [8.897, 6.593, 19.07], [4.854, 4.741, 24.495], [7.296, 4.737, 24.545], [4.892, 2.995, 22.535], [7.822, 4.672, 19.07], [6.151, 6.488, 24.12], [7.701, 8.297, 19.286], [3.486, 4.739, 23.019], [10.368, 2.95, 20.421], [10.36, 6.463, 20.426], [5.15, 6.535, 20.376], [7.617, 2.988, 22.731], [11.404, 6.488, 24.116], [3.704, 1.23, 20.874], [7.161, 10.529, 14.943], [6.342, 6.83, 18.582], [9.038, 1.214, 20.854], [10.143, 2.987, 22.537], [2.426, 4.715, 19.199], [1.914, 6.998, 14.818], [8.734, 4.738, 23.02], [5.127, 9.996, 20.403], [10.146, 9.987, 22.536], [2.047, 4.739, 24.542], [4.478, 2.702, 15.933], [10.312, 9.966, 20.397], [2.047, 1.237, 24.548], [7.303, 8.24, 24.546], [7.62, 9.987, 22.728], [6.146, 2.988, 24.118], [1.281, 6.435, 18.93], [2.536, 1.158, 17.084], [7.622, 6.49, 22.734], [6.154, 9.986, 24.119], [2.37, 9.989, 22.732], [4.897, 9.985, 22.537], [8.944, 9.964, 18.888], [10.147, 6.49, 22.534], [6.39, 9.927, 18.756], [3.489, 8.239, 23.02], [3.483, 1.239, 23.021], [1.104, 1.133, 20.639], [3.758, 4.742, 20.811], [2.373, 6.49, 22.726], [3.688, 10.103, 18.958], [11.397, 2.987, 24.121], [10.861, 8.15, 15.622], [8.739, 8.238, 23.022], [2.054, 8.237, 24.543], [3.748, 8.223, 20.804], [1.199, 9.994, 18.721], [0.619, 2.635, 15.63], [4.361, 10.853, 14.382], [5.587, 0.578, 16.408], [6.241, 1.226, 20.602], [6.523, 3.055, 18.931], [1.269, 9.715, 16.441], [3.756, 2.806, 18.955], [2.498, 1.236, 19.286], [2.68, 8.881, 14.688], [2.608, 2.912, 16.202], [5.953, 4.726, 15.538], [0.646, 5.381, 14.88], [8.977, 8.319, 20.909], [8.022, 4.962, 17.124], [6.503, 9.12, 13.777], [2.5, 4.462, 17.121], [5.344, 8.85, 15.922], [3.801, 6.447, 18.824], [4.709, 4.074, 14.243], [10.29, 3.866, 14.506], [5.018, 6.968, 16.656], [7.258, 1.367, 17.144], [1.316, 2.848, 18.911], [5.705, 2.817, 13.276], [2.597, 8.18, 17.119]]}, "run_times": ["melt and quench of 2 cells with the learned potential PET-MAD, 64 runs (170 atoms): 2,594 to 6,460 s each on 4 vCPUs (AMD EPYC, Intel Xeon).", "r²SCAN relaxation, 128 runs (170 atoms): 470 to 13,228 s each on 16 vCPUs (AMD EPYC, Intel Xeon).", "HSE06 single point, 4 runs (170 atoms): 803 to 1,091 s each on 16 vCPUs (AMD EPYC)."]}